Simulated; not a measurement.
{"formula": "Pt2Bi3Sb", "space_group": "P2_1", "property": "band gap", "method": {"name": "HSE06, without phonons or spin–orbit coupling, but for the values that name the coupling", "program": "dft", "known_error": "In our tests HSE06 closed several narrow gaps, of up to 0.3 eV, and an optical one of 0.75 eV. A zero can also be false where the real crystal has a lower symmetry."}, "values": {"band_gap_eV": 0.0, "band_gap_with_spin_orbit_eV": 0.0}, "structure": {"cell": {"a": 6.67, "b": 6.674, "c": 6.672, "beta": 91.26}, "sites": [["Pt", "2a", 0.2386, 0, 0.5001], ["Pt", "2a", 0.248, 0.4897, 0.9895], ["Bi", "2a", 0.118, 0.8646, 0.8708], ["Bi", "2a", 0.3745, 0.6221, 0.3716], ["Bi", "2a", 0.3797, 0.1218, 0.1308], ["Sb", "2a", 0.1245, 0.3664, 0.6242]], "relaxed_in": "r²SCAN+rVV10", "starting_structure": "a calculated one from the Materials Project"}, "ground_state": {"method": "r²SCAN+rVV10", "program": "dft", "energy_above_hull_meV_per_atom": 13, "band_gap_eV": 0.0, "band_gap_with_spin_orbit_eV": 0.0, "magnetic_order": "none"}, "notes_on_the_results": {"notes": ["When HSE06 is made self-consistent with spin–orbit coupling, any gap is still under 0.05 eV.", "The remaining notes are on the crystal's structure and ground state.", "Spin–orbit coupling takes the ground state's density of states at the Fermi level from 0.23 to 0.17 per eV per atom."]}, "run_times": {"this_property": ["HSE06 single point with band energies (12 atoms, 54 k-points, bands at 9 k-points): 5.2 min on 16 vCPUs (AMD EPYC).", "HSE06+SOC single point with band energies (12 atoms, 54 k-points, bands at 3 k-points): 6.7 min on 16 vCPUs (AMD EPYC).", "Together these used 3.2 vCPU-hours."]}}